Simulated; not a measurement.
{"film": "amorphous TiO₂", "guest": "W", "charge": "+4", "method": "Plane-wave PAW DFT in our DFT code, at Γ, in fixed periodic cells with one added atom of the guest. Many starts were proposed by a learned potential, and r²SCAN found every structure here, with a cutoff of 330 eV, coarse grids and a held total spin. Energies are single points at those structures, with a free spin and the program's search for lower electronic states, in r²SCAN, r²SCAN+rVV10 and PBEsol at 570 eV, and in HSE06 and DD-PBE0 at 510 eV. (The cutoffs are smooth, and the program's warnings quote their upper ends, 10% higher.) Another method may prefer another site, spin or path than r²SCAN's. DD-PBE0 is PBE0 with 1/ε∞ of exact exchange, here 0.18. A full shell with a wide gap was tested for a magnetic state only in r²SCAN. There is no spin–orbit coupling, and no thermal or zero-point term. A cell's highest filled and lowest empty Kohn–Sham levels are given where they lie at the guest, shifted for its images, which can put them outside the gap.", "cells": "The film is modelled by 6 periodic cells, with no surface, which were chosen from 8 for a low energy and a wide gap. First the learned potential PET-MAD-S 1.6 quenched them from the melt at a median rate of about 50 K/ps, with springs to keep hot anions from pairing. r²SCAN, in an earlier build of our DFT code, then aged each by keeping whichever of over 100 local disturbances lowered it, and r²SCAN+rVV10 relaxed it to zero stress. This record uses 3 of them.", "check_against_measurements": "This film and charge haven't been checked. In the method's main check, which it missed, singly charged ions' barriers in SiO₂ and As₂Se₃ were about a quarter too low. Six looser comparisons were from 56% too low to 31% too high, and four disputed or doubtful measurements were missed by factors of 2 to 9.", "known_errors": "Cells' barriers scatter by a median 21% of their mean. A missed chain leaves a barrier too high, and a missed site too low. Searched twice as hard from another seed, 11 barriers under 2.8 eV moved by a mean of 7% (37% at worst). Higher ones are usually too high: 11 moved by a mean of 12% (39% at worst), mostly downwards. The RPA, at r²SCAN's structures, differed from 113 full shells' barriers by a mean of 4%, and VASP's r²SCAN from 14 barriers by 1%. In cells four times as large, 9 barriers at charge +1 moved by a mean of 1.4%, and 3 other saddles weren't found again. Real films have rarer and deeper traps, and other defects, than a few small cells do.", "film_alone": {"atoms_in_a_cell": {"O": 72, "Ti": 36}, "density_g_per_cm3": 3.83, "r²SCAN_permittivity_at_Γ_as_a_median_of_three_cells": {"static": 33.0, "optical": 5.44}, "gap_at_Γ_eV": {"r²SCAN": 3.01, "r²SCAN+rVV10": 3.01, "PBEsol": 2.63, "HSE06": 4.2, "DD-PBE0": 4.3}}, "definitions": "A cell's barrier is the highest top on the lowest chain of hops found that takes the guest from its lowest site to a site at least 10 Å away, and counts from the lowest site. The search, in r²SCAN, pulled the guest from the low sites in many directions, ran elastic bands between some of them, converged the saddles that mattered, and relaxed to both sides of each. The other methods were run only at the first site and r²SCAN's one or two highest tops, so they can miss their own highest. It's that atom's own barrier, with no field and no other defect. The charge is the whole cell's, and the barrier has no correction for its images. The film's strain energy is that of its atoms as they stand, with the guest taken away, over the untouched film. Its lasting change compares the last site with the first, each emptied and relaxed. Two of the film's atoms count as bonded up to 0.33 Å over their covalent radii's sum, unless both are Si, Ge, B or P and they share two or more N, O or C neighbours. A bond is listed as broken or made only if their distance also changes by over 0.5 Å, and a metal's contacts with metals, Si or Ge aren't listed.", "methods_spread_percent_of_r²SCAN's": 3, "methods_agree_on_the_cells'_order": true, "rates": {"about": "log₁₀ of the rate a second of such a move, from each method's mean barrier, with an assumed prefactor of 10¹³ a second, no field, and the film and the charge unchanged. An error of 0.2 eV is 1.5 powers of ten at 400 °C.", "100 °C": {"r²SCAN": -33.2, "r²SCAN+rVV10": -33.5, "PBEsol": -32.5, "HSE06": -33.9, "DD-PBE0": -33.1, "r²SCAN's_slowest_and_fastest_cells": [-37.4, -29.6]}, "400 °C": {"r²SCAN": -12.6, "r²SCAN+rVV10": -12.8, "PBEsol": -12.2, "HSE06": -13.0, "DD-PBE0": -12.5, "r²SCAN's_slowest_and_fastest_cells": [-14.9, -10.6]}}, "by_cell": {"cell 1": {"search": "5 paths that a learned potential proposed, 563 pulls and 31 bands met 434 sites and 44 converged saddles, in 31,218 force calls, of which the last 3,153 gained little or nothing. It had gone on from a lower site that was found after it first ended.", "r²SCAN": {"lowest_site": {"film's_bonds_changed": {"broken": {"Ti–O": 10}, "made": {"Ti–O": 10}}, "guest's_Bader_charge_e": 2.88, "cell's_moment_μB": 2.0, "guest's_Hirshfeld_moment_μB": 0.44, "film's_strain_energy_eV": 10.39, "atoms_within_3.6_Å_of_the_guest_xyz": "O -1.64 -0.50 -0.13; O -0.22 1.78 -0.55; O 1.14 -0.41 -1.50; O -0.09 0.46 1.93; O 2.02 -0.22 0.82; O 0.32 -2.16 0.35; Ti 2.31 -1.88 -0.26; O -0.74 -1.97 -2.31; O 2.31 2.37 -0.05; Ti -1.75 0.80 2.71; O -1.91 -1.48 2.30; Ti 1.75 0.05 2.87; Ti -1.43 2.34 -2.11; Ti -0.45 -2.60 2.23; O -2.85 1.60 -1.26; Ti -0.26 -3.30 -1.17; Ti 3.39 0.93 -0.44; Ti 0.88 3.43 -0.49"}, "highest_top": {"distance_from_the_lowest_site_Å": 4.3, "film's_bonds_changed_since_then": {"broken": {"Ti–O": 11}, "made": {"Ti–O": 9}}, "neighbours_Å": "O 1.87, O 1.92, O 1.95, O 2.04, O 2.11", "guest's_Bader_charge_e": 2.46, "cell's_moment_μB": 2.0, "guest's_Hirshfeld_moment_μB": 1.33, "highest_filled_level": {"over_the_film's_valence_edge_eV": 1.9, "share_on_the_guest": 0.49}, "film's_strain_energy_eV": 8.34}, "hops": [{"top_eV": 1.34, "top_is": "the highest point of a pull or a band, as no saddle converged", "neighbours_at_the_top_Å": "O 1.75, O 1.85, O 1.96, O 2.01, O 2.12", "next_site_eV": 0.03, "guest_moves_Å": 0.1, "film's_largest_move_Å": 0.6}, {"top_eV": 3.52, "next_site_eV": 0.94, "neighbours_there_Å": "O 1.85, O 1.90, O 1.93, O 1.98, O 2.00, O 2.05", "guest_moves_Å": 2.9, "film's_largest_move_Å": 2.9, "lesser_sites_passed": 4}, {"top_eV": 3.58, "neighbours_at_the_top_Å": "O 1.82, O 1.82, O 1.88, O 2.30, O 2.73", "next_site_eV": 2.34, "neighbours_there_Å": "O 1.84, O 1.92, O 2.01, O 2.04, O 2.14", "guest_moves_Å": 2.2, "film's_largest_move_Å": 1.1, "lesser_sites_passed": 3}, {"top_eV": 3.73, "neighbours_at_the_top_Å": "O 1.87, O 1.92, O 1.95, O 2.04, O 2.11", "next_site_eV": 2.27, "neighbours_there_Å": "O 1.92, O 1.96, O 1.97, O 2.01, O 2.09", "guest_moves_Å": 1.7, "film's_largest_move_Å": 2.0, "lesser_sites_passed": 2}, {"top_eV": 3.48, "neighbours_at_the_top_Å": "O 1.92, O 1.96, O 2.01, O 2.09, O 2.14, O 2.32", "next_site_eV": 1.73, "neighbours_there_Å": "O 2.00, O 2.02, O 2.03, O 2.04, O 2.07, O 2.14", "guest_moves_Å": 2.6, "film's_largest_move_Å": 0.8, "lesser_sites_passed": 4}, {"top_eV": 3.22, "neighbours_at_the_top_Å": "O 1.77, O 1.92, O 2.01, O 2.04, O 2.21, O 2.66", "next_site_eV": 2.74, "guest_moves_Å": 4.9, "film's_largest_move_Å": 1.6, "lesser_sites_passed": 5}], "film's_bonds_changed_at_the_end": {"broken": {"Ti–O": 13}, "made": {"Ti–O": 16}}, "lasting_change_in_the_film_eV": -1.11}}, "cell 2": {"search": "315 pulls and 16 bands met 263 sites and 23 converged saddles, in 18,279 force calls, of which the last 2,533 gained little or nothing.", "r²SCAN": {"lowest_site": {"film's_bonds_changed": {"broken": {"Ti–O": 3}, "made": {"Ti–O": 3}}, "neighbours_Å": "O 1.86, O 1.93, O 1.94, O 1.96, O 2.02, O 2.17, Ti 2.56", "guest's_Bader_charge_e": 2.7, "cell's_moment_μB": 0, "highest_filled_level": {"over_the_film's_valence_edge_eV": 1.55, "share_on_the_guest": 0.32}, "film's_strain_energy_eV": 7.0}, "highest_top": {"distance_from_the_lowest_site_Å": 2.7, "film's_bonds_changed_since_then": {"broken": {"Ti–O": 7}, "made": {"Ti–O": 7}}, "guest's_Bader_charge_e": 2.54, "cell's_moment_μB": 0, "highest_filled_level": {"over_the_film's_valence_edge_eV": 2.04, "share_on_the_guest": 0.43}, "film's_strain_energy_eV": 8.85}, "hops": [{"top_eV": 3.24, "next_site_eV": 1.87, "neighbours_there_Å": "O 1.80, O 1.92, O 1.95, O 2.03, O 2.03, O 2.17", "guest_moves_Å": 1.9, "film's_largest_move_Å": 1.2}, {"top_eV": 3.37, "next_site_eV": 1.57, "neighbours_there_Å": "O 1.92, O 1.95, O 1.98, O 1.98, O 2.04, O 2.09", "guest_moves_Å": 4.0, "film's_largest_move_Å": 1.5, "lesser_sites_passed": 5}, {"top_eV": 2.6, "neighbours_at_the_top_Å": "O 1.75, O 1.95, O 1.97, O 2.04, O 2.08, Ti 2.49, O 2.64", "next_site_eV": 1.44, "neighbours_there_Å": "O 1.77, O 1.97, O 2.02, O 2.03, O 2.09, O 2.09", "guest_moves_Å": 2.0, "film's_largest_move_Å": 2.5, "lesser_sites_passed": 2}, {"top_eV": 2.94, "top_is": "the highest point of a pull or a band, as no saddle converged", "neighbours_at_the_top_Å": "O 1.85, O 1.88, O 1.91, O 1.93, O 2.05", "next_site_eV": 0.97, "neighbours_there_Å": "O 1.87, O 1.92, O 1.92, O 1.97, O 2.00, O 2.00", "guest_moves_Å": 2.0, "film's_largest_move_Å": 2.1, "lesser_sites_passed": 2}, {"top_eV": 2.51, "neighbours_at_the_top_Å": "O 1.81, O 1.88, O 1.91, O 1.95, O 2.09, O 2.13", "next_site_eV": 1.64, "guest_moves_Å": 1.3, "film's_largest_move_Å": 1.8, "lesser_sites_passed": 2}, {"top_eV": 3.35, "neighbours_at_the_top_Å": "O 1.77, O 1.86, O 2.00, O 2.05, O 2.23, O 2.46", "next_site_eV": 1.96, "neighbours_there_Å": "O 1.78, O 1.91, O 1.93, O 1.96, O 2.09", "guest_moves_Å": 2.8, "film's_largest_move_Å": 1.0, "lesser_sites_passed": 4}], "film's_bonds_changed_at_the_end": {"broken": {"Ti–O": 13}, "made": {"Ti–O": 14}}, "lasting_change_in_the_film_eV": 1.8}}}, "doubts": ["Some of these results are doubtful; see the notes after them."], "notes_on_the_results": {"doubts": ["At the lowest site in cell 1, in r²SCAN, r²SCAN+rVV10, PBEsol, HSE06 and DD-PBE0, an electron lies in the film, away from the guest.", "In the single step over the highest top in cell 1, one of the film's atoms moves 1.9 Å, and the guest only 0.3 Å. That may be what frees the guest, or a lower chain may avoid it.", "In cell 2 the guest leaves the film damaged, so a lower way probably exists, which may be a collective one."]}, "run_times": ["further relaxations at one charge, in r²SCAN at the searches' cutoff, in our DFT code, 3 runs (109 atoms): 106 to 184 s each on one H100.", "a stretch of the search for hops, in r²SCAN at the searches' cutoff, in our DFT code, 10 runs (109 atoms): 490 to 2,060 s each on one H100.", "searches for saddles and their ends with a learned potential, and not DFT, 8 runs (109 atoms): 722 to 944 s each on one shared H100.", "relaxations of the film with the guest taken out, in r²SCAN at the searches' cutoff, in our DFT code, 4 runs (108 atoms): 401 to 594 s each on 4 vCPUs (AMD EPYC 9755).", "single points in r²SCAN, with the search for lower states, in our DFT code, 13 runs (108 to 109 atoms): 108 to 2,232 s each on 8 vCPUs (AMD EPYC 9755).", "saddles from proposed paths, in r²SCAN at the searches' cutoff, in our DFT code (109 atoms): 403 s on one H100.", "bands that could complete a lower chain, in r²SCAN at the searches' cutoff, in our DFT code, 4 runs (109 atoms): 69 to 113 s each on one H100.", "single points in r²SCAN, then r²SCAN+rVV10, then PBEsol, with the search for lower states, in our DFT code, 8 runs (109 atoms): 212 to 783 s each on 8 vCPUs (AMD EPYC 9755).", "single points in HSE06, then DD-PBE0, with the search for lower states, in our DFT code, 8 runs (109 atoms): 31 to 68 s each on one H100."]}